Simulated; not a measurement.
{"formula": "ScZrPdAu", "space_group": "Pmm2", "property": "magnetic ground state among collinear orders", "method": {"name": "r²SCAN", "program": "dft", "known_error": "On metals with no moment on V to Ni or in an f shell in our tests, it told rightly whether a magnet has a net moment or is an antiferromagnet in 4 of 7, gave moments to 7 of 18 that have no magnetic order, and made weak magnets' moments several times too large. Its competing phases and elements may have used any of our builds. Put on one zero, their energies agreed within 0.13 meV per atom in nine of ten, but about one magnetic run in fifty ended in another state."}, "notes": ["The moments are spins alone, and a site's is that within a sphere whose radius is about 0.4 of its atom's shortest bond.", "The values with spin–orbit coupling rest on a further run, with no atom moved and the spins started along c. All the others leave it out.", "r²SCAN can give a metal moments that are too large, or that the real one lacks, and can choose the wrong order."], "caution": "Some of these results are doubtful; see the notes after them.", "structure": {"cell": {"a": 3.281, "b": 6.533, "c": 7.053}, "sites": [["Sc", "2g", 0, 0.2387, 0], ["Zr", "2g", 0, 0.2708, 0.4837], ["Pd", "1c", 0.5, 0, 0.2624], ["Pd", "1d", 0.5, 0.5, 0.2047], ["Au", "1c", 0.5, 0, 0.7222], ["Au", "1d", 0.5, 0.5, 0.7763]], "relaxed_in": "r²SCAN", "starting_structure": "a calculated one from the Alexandria database"}, "values": {"magnetic_order": "antiferromagnetic", "kind_of_order_is_decided_in_this_method": true, "net_moment_μB_per_formula_unit": 0.0, "site_moments_μB": {"Zr": [0.4, -0.4]}, "with_spin_orbit": {"sizes_of_spin_moments_μB": {"Zr": 0.39}}, "without_it_on_the_same_k_points": {"sizes_of_spin_moments_μB": {"Zr": 0.4}}, "list_of_orders": [{"order": "spins opposed in none of the Zr–Zr pairs at 3.25 Å and all at 7.14 Å", "energy_meV_per_magnetic_atom": -1.4}, {"order": "spins opposed in none of the Zr–Zr pairs at 3.25 Å and half at 7.14 Å", "energy_meV_per_magnetic_atom": -0.6}, {"order": "parallel spins", "energy_meV_per_magnetic_atom": 0}, {"order": "the ground state's order (spins opposed in 1/4 of the Zr–Zr pairs at 3.25 Å and all at 7.14 Å)", "energy_meV_per_magnetic_atom": 12.0}]}, "ground_state": {"method": "r²SCAN", "program": "dft", "energy_above_hull_meV_per_atom": 54}, "notes_on_the_results": {"notes": ["By their coarse meshes of k-points, the list's energies can be several meV off.", "The crystal's relaxation began in space group P4mm with 4 atoms in the primitive cell, and didn't keep that symmetry.", "Spins are parallel out to 3.28 Å, and opposed in all of the Zr–Zr pairs at 3.54 Å and in none at 4.44 Å. The spins form (011) layers 2.2 to 2.6 Å apart, two up and two down. In the usual tetragonal axes of the undistorted crystal, they are (102) layers.", "This is the lowest state found from ten collinear starts. The list's distances and energies, per Zr, are from rougher runs with fewer k-points, on the structure to which parallel spins first relaxed. With the two compared states relaxed and with the full k-points, this state lies 5.9 meV per Zr below parallel spins. The order that is lowest in the list ends 16.7 meV per Zr above this one. It seems to lack the change of structure that this one has. So that difference may be no coupling of the spins, and the pattern of the opposed spins is in doubt. The list leaves out further states, from +19.1 up.", "This order ends lower than in the list, after a relaxation that strains the crystal by up to 1.3% and shifts atoms by up to 0.27 Å.", "Parallel spins gain 12.3 meV per Zr by a distortion that changes the crystal's symmetry, to which an opposed order led, and the comparison allows for that."]}}